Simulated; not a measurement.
{"formula": "SrMg2Ag4Zn", "space_group": "R-3m", "property": "orbital make-up of the electronic states", "method": {"name": "r²SCAN, with Löwdin's projections of the states", "program": "our DFT code", "known_error": "In our tests on 61 crystals, our DFT code and VASP agreed within 0.05 eV on a centre and 1 point on a share nine times in ten, but another choice of orbitals often changes a share by 10 to 60% of itself, and typically moves a centre by 0.1 eV, or by 0.3 for an early metal's d and 0.7 for a metal's p."}, "notes": ["Our DFT code projects the states on free atoms' orbitals, made orthogonal by Löwdin's method, and our own script averages over energy, so counts and shares are approximate.", "A shell's centre is the mean energy of the middle 80% of its filled states, over all its element's atoms, and its marks are the means around their 10% and 90% points. Its count includes its share of the bonds, so a formally empty shell has one too.", "In our tests against measurement (in arXiv:1505.05245 and arXiv:2007.11150), r²SCAN put the d states of Zn and Cd 1.6 to 3.2 eV too high.", "Energies are from the Fermi level, and states are counted down to −12 eV, or −17 for Zn 3d. A shell may have gaps between its marks, so its centre is a mean and needn't be a level. Weight in a distant band can pull a mark far out, and the centre too.", "Densities of states are of both spins, and are converged to about 5%, except beside narrow peaks and in dips. Those at the Fermi level are averaged over about 0.1 eV, so beside a steep edge they take in its tail.", "The empty d shell of Sr is projected on for the shares, and not for the counts.", "The d shell of Sr is wide enough to take in part of the neighbours' states, so its weight at the Fermi level can be too high."], "caution": "Some of these results are doubtful; see the notes after them.", "values": {"filled_shells": {"Ag 4d": {"electrons_per_atom": 9.9, "centre_eV": -5.23, "lower_mark_eV": -5.9, "upper_mark_eV": -4.5}, "Zn 3d": {"electrons_per_atom": 10.0, "centre_eV": -7.68, "lower_mark_eV": -7.8, "upper_mark_eV": -7.0}}, "states_at_the_fermi_level_per_eV_per_atom": 0.34, "mean_states_per_eV_per_atom_in_ranges_from_the_fermi_level": {"−1.5 to 0 eV": 0.34, "−0.3 to 0 eV": 0.37, "0 to 0.3 eV": 0.4, "0 to 1.5 eV": 0.39}, "shares_at_the_fermi_level_percent": {"Sr 4d": 26, "Ag 4d": 4, "the rest": 70}, "states_at_the_fermi_level_per_eV_per_atom_of_its_element": {"Sr 4d": 0.7, "Ag 4d": 0.027, "Zn 3d": 0.004}}, "structure": {"cell": {"a": 4.622, "c": 27.744}, "sites": [["Sr", "3a", 0, 0, 0], ["Mg", "6c", 0, 0, 0.2343], ["Ag", "6c", 0, 0, 0.132], ["Ag", "6c", 0, 0, 0.407], ["Zn", "3b", 0, 0, 0.5]], "relaxed_in": "r²SCAN", "starting_structure": "a calculated one from the Alexandria database"}, "ground_state": {"method": "r²SCAN", "program": "our DFT code", "energy_above_hull_meV_per_atom": 96, "magnetic_order": "none"}, "notes_on_the_results": {"notes": ["Within 1.5 eV of the Fermi level the density of states, per eV and atom and averaged over about 0.1 eV, is highest (0.42) at +0.20 eV. Within 1.5 eV of the Fermi level it is lowest (0.28) at the lower end of that range.", "The rest of the states lies in shells that aren't named, such as most elements' outer s, or in no orbital, as between the atoms. At the Fermi level it is so large that the named shells are a poor description. Most metals' empty p shells aren't projected on, so their neighbours' counts and shares take in part of that weight."]}, "run_times": {"this_property": ["Our DFT code, r²SCAN single point with density of states, 2 runs (8 atoms, 9×9×9 k-mesh, 17×17×17 k-mesh for the density of states): 26 to 30 s each on 16 vCPUs (AMD EPYC).", "Of these, the runs added for the analysis of the shells (methods run: r²SCAN) used 8.0 vCPU-minutes.", "Of these, the runs added for the analysis of the Fermi level (methods run: r²SCAN) used 6.9 vCPU-minutes.", "A calculation may also rest on runs that weren't added for it."]}}